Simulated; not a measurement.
{"series": "Knocking atoms off bare Mo(110), then modified (added Br: 1 in the cell, or 1.2 per nm²), along the normal", "what_changes": "the kicked atoms", "about": "These values are gathered from the members' own records, and the series may have further members that aren't given here. A pair of members is compared in the methods that have both. The methods disagree on it if two put it in opposite orders, each by more than any stated margin, and it's otherwise too close to tell if one is within that margin. Signs are counted likewise. A percentage is null where the mean size is within the margin. Agreement between methods doesn't show that they're right.", "quantities": [{"quantity": "the least kick that takes it off, in eV", "methods_and_checks": ["Molecular dynamics in r²SCAN in VASP, on few k-points, with each threshold found to within 3%. Where surfaces are compared, each has one site, chosen for its few bonds to the host, and beside a foreign atom if any is. It needn't be the easiest site. A group's atoms all get the same velocity, and the threshold for a recoil of just one of them could be quite different. A sample was searched again in other functionals. Three thresholds in r²SCAN were checked against electron-beam damage. A threshold's largest part is the energy to free an atom, which was checked by 24 elements' cohesive energies, without zero-point or spin–orbit terms. In r²SCAN those are a mean of 0.36 eV (6%) off, and the differences between elements 0.51 eV (25%), of which 94% have the right sign. The three thresholds meet the marks that were set beforehand, but those differences miss theirs, of 20%, so a comparison between elemental solids is rough."], "members": [{"member": "Br from atom 60, with 3 bonds to Mo", "r²SCAN": 4.23}, {"member": "MoBr from atom 59, with 12 bonds to Mo", "r²SCAN": 9.22}]}, {"quantity": "the frozen removal energy, in eV", "methods_and_checks": ["In VASP, on few k-points. The energy to take the kicked atoms far away with every atom frozen, theirs and the slab's, as single points on the r²SCAN structure. The slab and the free atoms are each neutral, and each the lowest that a few starting spins led to. The other methods start from r²SCAN's electronic states, and only rVV10 has long-range dispersion. Nothing relaxes, so it's more than a desorption energy. It can't be measured."], "members": [{"member": "Br from atom 60, with 3 bonds to Mo", "r²SCAN": 4.12, "r²SCAN+rVV10": 4.32, "PBEsol": 4.38, "RPBE": 3.53}, {"member": "MoBr from atom 59, with 12 bonds to Mo", "r²SCAN": 8.3, "r²SCAN+rVV10": 8.86, "PBEsol": 9.89, "RPBE": 7.53}], "agreement": {"margin": 0.1, "all methods": {"on_each_member's_sign": {"agree": 2, "disagree": 0}, "on_each_pair's_order": {"agree": 1, "disagree": 0}}, "r²SCAN+rVV10 against r²SCAN": {"on_each_member's_sign": {"agree": 2, "disagree": 0}, "on_each_pair's_order": {"agree": 1, "disagree": 0}, "mean_difference": 0.38, "mean_absolute_difference_as_percent_of_the_mean_size": 6.1, "mean_absolute_difference_in_changes_between_members_as_percent_of_their_mean_size": 8.6}, "PBEsol against r²SCAN": {"on_each_member's_sign": {"agree": 2, "disagree": 0}, "on_each_pair's_order": {"agree": 1, "disagree": 0}, "mean_difference": 0.925, "mean_absolute_difference_as_percent_of_the_mean_size": 14.9, "mean_absolute_difference_in_changes_between_members_as_percent_of_their_mean_size": 31.8}, "RPBE against r²SCAN": {"on_each_member's_sign": {"agree": 2, "disagree": 0}, "on_each_pair's_order": {"agree": 1, "disagree": 0}, "mean_difference": -0.68, "mean_absolute_difference_as_percent_of_the_mean_size": 11.0, "mean_absolute_difference_in_changes_between_members_as_percent_of_their_mean_size": 4.3}}}]}